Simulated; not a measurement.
{"formula": "CsRbGa2I8", "space_group": "R-3", "property": "Bader charges", "method": {"name": "r²SCAN+rVV10, with Bader's analysis of the density", "program": "our DFT code", "known_error": "In our tests on over 100 crystals, our DFT code's and VASP's mean charges of an element differed by 0.01 e in the median, and by about 0.3 e at most, in perchlorates, where our DFT code's match a calculation with all the electrons."}, "notes": ["A Bader charge is not an oxidation state: in a salt it's usually smaller, and in an alloy it also counts how the atoms share the space.", "Our own script averages the atoms' charges, and gives any maximum of the density on a bond between two like atoms of a non-metal or metalloid to those atoms.", "The values leave out spin–orbit coupling.", "The remaining notes are on the crystal's structure and ground state.", "The gap of a halide in r²SCAN+rVV10 is typically 25 to 35% too narrow, by our tests.", "With spin–orbit coupling a gap in r²SCAN+rVV10 is usually too narrow, so it needn't be nearer the real one than the gap without."], "values": {"mean_charges_e": {"Cs": 0.85, "Rb": 0.84, "Ga": 1.06, "I": -0.48}, "mean_basin_volumes_Å3": {"Cs": 42.7, "Rb": 31.4, "Ga": 15.3, "I": 54.4}}, "structure": {"cell": {"a": 7.655, "c": 32.082}, "sites": [["Cs", "3a", 0, 0, 0], ["Rb", "3b", 0, 0, 0.5], ["Ga", "6c", 0, 0, 0.2585], ["I", "6c", 0, 0, 0.3379], ["I", "18f", 0.0087, 0.3965, 0.5647]], "relaxed_in": "r²SCAN+rVV10", "starting_structure": "a calculated one from the Alexandria database"}, "ground_state": {"method": "r²SCAN+rVV10", "program": "our DFT code", "energy_above_hull_meV_per_atom": 16, "magnetic_order": "none"}, "run_times": {"this_property": ["Our DFT code, r²SCAN+rVV10 single point with Bader charges (12 atoms, 81 k-points): 10 s on 16 vCPUs (AMD EPYC)."]}}